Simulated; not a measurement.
{"formula": "Bi6O5F8", "space_group": "P1", "property": "refractive index and optical absorption", "method": {"name": "r²SCAN by independent particles, moved to HSE06's gap, without excitons, local fields, phonons or spin–orbit coupling", "program": "dft", "known_error": "In our tests on 54 crystals with direct gaps over 1.2 eV, it missed the refractive index measured below the gap by 3% on average, while Abbe numbers were about a quarter too high, and absorption near the edge was often only half the measured."}, "notes": ["If p, d or f levels of Bi form a band edge, spin–orbit coupling mixes them, which can brighten a weak or forbidden transition, though not one that parity forbids, and can shrink the spread between polarisations.", "The onsets share the error of HSE06's gap. In our tests on 56 compounds of Tl, Pb or Bi, HSE06 without spin–orbit coupling missed the measured gap by 0.5 eV on average, and was usually too wide.", "Coordinates of k are in the reciprocal axes of the conventional cell.", "The remaining notes are on the crystal's structure and ground state.", "With spin–orbit coupling a gap in r²SCAN is usually too narrow, so it needn't be nearer the real one than the gap without."], "caution": "Some of these results are doubtful; see the notes after them.", "values": {"refractive_index_at_long_wavelengths": 2.07, "electronic_permittivity": 4.27, "refractive_index_at_589_nm": 2.12, "refractive_index_at_589_nm_by_polarisation": {"nearly perpendicular to the ac plane": 2.07, "at 22° from a": 2.14, "at 23° from c": 2.15}, "birefringence_at_long_wavelengths": 0.069, "birefringence_at_589_nm": 0.077, "abbe_number": 27, "onset_of_direct_absorption_at_1_per_μm_eV": 4.51, "onset_above_band_gap_eV": 0.34, "onset_of_direct_absorption_at_10_per_μm_eV": 5.26, "direct_absorption_at_589_nm_per_μm": 0, "efficiency_of_an_ideal_solar_cell_0.5_μm_thick_by_direct_absorption_percent": 0.0}, "structure": {"cell": {"a": 3.994, "b": 5.836, "c": 12.158, "alpha": 90.25, "beta": 89.66, "gamma": 89.68}, "sites": [["Bi", "1a", 0, 0, 0], ["Bi", "1a", 0.005, 0.0156, 0.6787], ["Bi", "1a", 0.0687, 0.0178, 0.369], ["Bi", "1a", 0.4905, 0.4674, 0.1795], ["Bi", "1a", 0.4977, 0.4276, 0.8452], ["Bi", "1a", 0.5098, 0.4491, 0.5134], ["O", "1a", 0.4715, 0.2861, 0.3489], ["O", "1a", 0.4935, 0.2109, 0.0037], ["O", "1a", 0.4982, 0.2113, 0.6911], ["O", "1a", 0.9868, 0.2353, 0.5282], ["O", "1a", 0.9977, 0.2175, 0.8424], ["F", "1a", 0.0022, 0.7349, 0.8573], ["F", "1a", 0.4523, 0.9198, 0.4918], ["F", "1a", 0.4841, 0.8064, 0.2755], ["F", "1a", 0.4941, 0.7233, 0.0201], ["F", "1a", 0.5174, 0.703, 0.6895], ["F", "1a", 0.9758, 0.638, 0.4332], ["F", "1a", 0.9923, 0.6485, 0.1603], ["F", "1a", 0.9999, 0.1963, 0.1788]], "relaxed_in": "r²SCAN", "starting_structure": "a calculated one from the Alexandria database"}, "ground_state": {"method": "r²SCAN", "program": "dft", "energy_above_hull_meV_per_atom": 44, "magnetic_order": "none"}, "notes_on_the_results": {"notes": ["Every transition is moved up by 0.78 eV, which makes the least direct gap 4.24 eV, as in HSE06. The band gap in HSE06 is 4.16 eV, and without phonons nothing is absorbed between the two.", "The transition across r²SCAN's least direct gap, at the zone-boundary point k = (0, 0.5, 0), is forbidden or nearly so: its Kane energy 2|p|²/m is under 0.01 eV. The first transition at that point whose mean Kane energy is 1 eV or more lies 1.62 eV higher.", "Some polarisation reaches 1 per μm at 4.42 eV, and at 4.85 eV all of them do, a spread of 0.43 eV. The first polarisation lies at 11° from b and the last along a, 86° apart.", "Up to 11 eV, the mean ε₂, smoothed by 0.1 eV, has peaks of 6.6 at 6.2 eV and 6.9 at 8.6 eV.", "Spin–orbit coupling, which is left out, narrows the least direct gap by 0.55 eV, and may move the onsets by as much.", "The remaining notes are on the crystal's structure and ground state.", "Another structure of this formula, one from the Materials Project in space group P2_1/c, lies 10 meV per atom below the crystal.", "Without spin–orbit coupling, a wide gap in r²SCAN of an oxide of Bi is typically within about 10% of the measured edge of absorption."]}, "run_times": {"this_property": ["HSE06 single point with band energies (19 atoms, 24 k-points, bands at 5 k-points): 83 s on 16 vCPUs (Intel Xeon).", "r²SCAN single point with independent-particle optics (19 atoms, 60 k-points, 30-point k-mesh for the optics, 148 bands, k·p interpolation between the k-points): 20 s on 16 vCPUs (AMD EPYC).", "r²SCAN single point with independent-particle optics (19 atoms, 60 k-points, 1 k-point for the optics, 31 empty bands): 20 s on 16 vCPUs (Intel Xeon).", "Together these used 33 vCPU-minutes."]}}